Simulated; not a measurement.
{"formula": "TlAuZrSe3", "space_group": "P2_1/m", "property": "orbital make-up of the electronic states", "method": {"name": "r²SCAN+rVV10, with Löwdin's projections of the states", "program": "our DFT code", "known_error": "In our tests on 61 crystals, our DFT code and VASP agreed within 0.05 eV on a centre and 1 point on a share nine times in ten, but another choice of orbitals often changes a share by 10 to 60% of itself, and typically moves a centre by 0.1 eV, or by 0.3 for an early metal's d and 0.7 for a metal's p."}, "notes": ["Our DFT code projects the states on free atoms' orbitals, made orthogonal by Löwdin's method, and our own script averages over energy, so counts and shares are approximate.", "A shell's centre is the mean energy of the middle 80% of its filled states, over all its element's atoms, and its marks are the means around their 10% and 90% points. Its count includes its share of the bonds, so a formally empty shell has one too.", "Energies are from the valence-band top, and states are counted down to −12 eV, or −17 for Tl 6s, Tl 6p, Zr 4d and Se 4p. A shell may have gaps between its marks, so its centre is a mean and needn't be a level. Weight in a distant band can pull a mark far out, and the centre too.", "The shares of the highest filled and the lowest empty state are means over any states that are degenerate with them. Those within 0.3 eV can differ, since a flatter band nearby can outweigh that state.", "The rest of the states lies in shells that aren't named, such as most elements' outer s, or in no orbital, as between the atoms. Most metals' empty p shells aren't projected on, so their neighbours' counts and shares take in part of that weight.", "These states are calculated without spin–orbit coupling, which would split Au 5d, Se 4p and Tl 6p.", "The remaining notes are on the crystal's structure and ground state.", "Without spin–orbit coupling, a narrow gap in r²SCAN+rVV10 of a compound of Sb, Te, Hg or Tl can be too wide as well as too narrow."], "structure": {"cell": {"a": 8.151, "b": 3.894, "c": 10.046, "beta": 110.35}, "sites": [["Tl", "2e", 0.2365, 0.25, 0.2052], ["Au", "2e", 0.436, 0.25, 0.8879], ["Zr", "2e", 0.8027, 0.25, 0.3347], ["Se", "2e", 0.4117, 0.25, 0.6292], ["Se", "2e", 0.778, 0.25, 0.0646], ["Se", "2e", 0.9488, 0.25, 0.6285]], "relaxed_in": "r²SCAN+rVV10", "starting_structure": "a calculated one from the Alexandria database"}, "values": {"filled_shells": {"Tl 6s": {"electrons_per_atom": 1.9, "centre_eV": -4.84, "lower_mark_eV": -6.6, "upper_mark_eV": -1.6}, "Tl 6p": {"electrons_per_atom": 1.0, "centre_eV": null, "lower_mark_eV": null, "upper_mark_eV": -1.5}, "Au 5d": {"electrons_per_atom": 9.6, "centre_eV": -4.29, "lower_mark_eV": -5.8, "upper_mark_eV": -1.9}, "Zr 4d": {"electrons_per_atom": 2.7, "centre_eV": null, "lower_mark_eV": null, "upper_mark_eV": -1.3}, "Se 4p": {"electrons_per_atom": 4.5, "centre_eV": -2.9, "lower_mark_eV": -5.5, "upper_mark_eV": -1.0}}, "shares_within_0.3_eV_of_the_valence_band_top_percent": {"Se 4p": 72, "Au 5d": 15, "Zr 4d": 7, "Tl 6s": 3, "Tl 6p": 1, "the rest": 2}, "shares_within_0.3_eV_of_the_conduction_band_bottom_percent": {"Zr 4d": 73, "Se 4p": 13, "Tl 6p": 3, "Au 5d": 2, "the rest": 9}, "shares_of_the_highest_filled_state_percent": {"Se 4p": 75, "Au 5d": 18, "Zr 4d": 6, "Tl 6p": 1, "the rest": 1}, "shares_of_the_lowest_empty_state_percent": {"Zr 4d": 68, "Se 4p": 16, "Tl 6p": 4, "Au 5d": 2, "Tl 6s": 1, "the rest": 10}}, "ground_state": {"method": "r²SCAN+rVV10", "program": "our DFT code", "energy_above_hull_meV_per_atom": 34, "magnetic_order": "none"}, "notes_on_the_results": {"notes": ["Part of Tl 6p lies far down, among the s bands, which pull its lower mark down to −13.4 eV, and can pull its centre too, which comes out at −5.19 eV, so neither is given as a value.", "Part of Zr 4d lies far down, among the s bands, which pull its lower mark down to −9.2 eV, and can pull its centre too, which comes out at −3.26 eV, so neither is given as a value."]}, "run_times": {"this_property": ["Our DFT code, r²SCAN+rVV10 single point with density of states (12 atoms, 96 k-points, 672-point k-mesh for the density of states): 24 s on 16 vCPUs (AMD EPYC)."]}}